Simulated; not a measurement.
{"material": "amorphous SiO₂/largely crystalline HfO₂ with an oxide layer of 50% Ca and 50% Po", "family": "dipole layers between amorphous silica and largely crystalline hafnia", "design": {"dopant": "Ca", "codopant": "Po", "share": 50}, "added_cations_1e14_per_cm2": {"Ca": 3.63, "Po": 3.63}, "method": "Learned potentials made this structure. NEP89 quenched the two films, and PET-MAD relaxed them, and then, with every mass set to 25 u, melted the middle of the stack at 5000 K, held it at 3200 K for 4.5 ps, cooled it to 1400 K in 9 ps and then to 100 K, and relaxed it. r²SCAN at 500 eV (PAW, Γ point, dipole correction) then relaxed it for up to 12 steps, towards 0.12 eV/Å. Atoms tagged 0 stayed where the potentials put them, and those tagged 2 moved as one body. The undoped stacks' and crystalline oxides' values were calculated beforehand in the DFT code, with the same PAW files. A threshold shift is the vacuum step of a blank, which is the same stack with a layer of HfO₂, less this stack's.", "check_against_measurements": "This method missed its check: for six elements, differences between mean shifts were 0.32 V off, where 0.25 was allowed and predicting no change gives 0.44. That supports a large change's direction, and not its size. The other quantities are unchecked. No measured shift was compared for Ca. No measured shift was compared for Po.", "limits": "There is no silicon channel, gate metal or fixed charge, and the layer was put at the interface by hand. The potentials have no explicit long-range electrostatics. PET-MAD's energies favour large dipoles more than r²SCAN's do, so it probably exaggerates differences between layers. The slab's free faces can set its gap. The melt's height is fixed by an assumed volume for each oxide, which the added thickness mostly repeats.", "note": "This is one small glass. Its step scatters from glass to glass by 0.6 to 1.2 V, depending on the layer, so only the mean of many is a prediction. A state's shares are as the DFT code divides it among the atoms, and another division would give other shares.", "zero_of_the_shifts": "The blank only adds HfO₂ to HfO₂, which should shift nothing, yet its vacuum step lies 0.26 ± 0.05 V from that of the stack with no layer, for an unknown cause. So the zero of these shifts is unsure by about that much, and those from the blank were mostly more negative than the measured ones.", "threshold_shift_of_all_cells_V": {"mean": -0.968, "standard_error": 0.074, "cells": 127, "mean_from_the_stack_with_no_layer": -0.707}, "r2SCAN": {"vacuum_step_hafnia_less_silica_eV": 0.785, "slab_gap_eV": 1.768, "highest_filled_state_shares": {"O": 0.94, "Si": 0.0, "Hf": 0.05, "Ca": 0.0, "Po": 0.0}, "lowest_empty_state_shares": {"O": 0.49, "Si": 0.04, "Hf": 0.0, "Ca": 0.01, "Po": 0.47}, "threshold_shift_V": -2.154, "largest_force_left_eV_per_angstrom": 1.967, "dopants": {"Ca": {"effective_coordination_number": 4.58, "oxygen_bond_angstrom": 2.313, "share_of_its_oxygens_on_Si": 0.69, "share_of_its_oxygens_on_Hf": 0.31}, "Po": {"effective_coordination_number": 3.89, "oxygen_bond_angstrom": 2.098, "share_of_its_oxygens_on_Si": 0.69, "share_of_its_oxygens_on_Hf": 0.25}}, "Si_O_Si_bridges": 38, "oxygens_on_one_Si": 20, "O_O_bonds": 0}, "structure_from_the_learned_potentials": {"cell_angstrom": [10.5, 10.5, 29.0], "elements": "O O Si O O O O Si Si O O Si O O O Si O O Si Si Si O O Si O O O Si O O Si Si O O O O O Si Si O O O Si Si O O Si O O Si O O O O O O O O O Si O Si Si O O O O Si Si O O Si Hf O O O Hf Hf O O O Hf O Hf O Hf Hf O O Hf Hf O O O O Hf O O O O Hf Hf O Hf Hf O O O O O O O O O Hf Hf Hf Hf O O O O O Hf O O Hf O O O O Hf O O O Hf Hf O O O Hf O O O O Ca Po O Po Ca O O O O Ca Po Ca O O O Po O O O", "tags": "10001011101011000110110111110011001110110101000100010101111001010000100011221212111121222222212221121212211211221112122212211111111212221122122111111111111111111111", "positions_angstrom": [[1.528, 1.213, 10.157], [0.514, 7.755, 7.979], [7.578, 5.099, 6.017], [5.448, 2.96, 7.371], [10.38, 2.68, 11.778], [6.96, 9.418, 5.8], [0.591, 5.864, 12.523], [7.23, 10.331, 13.834], [2.803, 0.457, 9.549], [1.35, 4.02, 5.433], [5.89, 9.477, 13.823], [0.034, 3.964, 6.417], [0.252, 0.117, 12.174], [8.136, 0.369, 18.264], [3.249, 5.728, 5.663], [6.077, 6.374, 8.271], [7.47, 6.648, 5.443], [10.234, 6.359, 10.013], [0.926, 1.532, 11.663], [3.808, 7.034, 6.427], [7.838, 5.882, 15.054], [8.682, 7.245, 15.359], [5.039, 7.69, 5.598], [9.527, 3.746, 16.761], [3.852, 6.044, 11.276], [7.256, 1.373, 10.484], [3.206, 5.621, 15.973], [4.516, 8.871, 14.419], [6.71, 7.757, 7.704], [0.316, 5.029, 7.609], [7.871, 0.454, 9.279], [3.476, 2.847, 12.34], [4.504, 6.445, 7.801], [2.979, 3.756, 7.504], [6.946, 1.282, 13.175], [3.596, 10.124, 10.694], [4.321, 7.296, 14.022], [4.164, 3.02, 8.328], [0.485, 6.971, 11.394], [1.623, 9.212, 16.304], [4.05, 3.232, 5.18], [2.093, 5.786, 9.303], [5.555, 2.891, 5.765], [9.89, 9.405, 12.744], [9.461, 0.794, 8.611], [3.743, 1.508, 8.737], [9.966, 0.881, 7.082], [8.064, 9.403, 9.79], [0.534, 10.145, 6.769], [2.902, 4.169, 5.913], [2.411, 9.718, 8.508], [6.321, 5.846, 15.655], [6.595, 4.036, 5.253], [3.308, 9.868, 13.962], [0.008, 2.388, 6.805], [4.855, 2.161, 11.741], [2.291, 1.748, 12.643], [6.316, 6.435, 9.861], [9.878, 8.132, 11.732], [0.559, 6.25, 8.62], [9.084, 4.483, 5.851], [6.526, 2.124, 11.808], [1.488, 8.949, 7.423], [7.034, 3.621, 11.987], [8.576, 0.774, 6.271], [6.12, 1.372, 5.59], [6.996, 5.216, 7.552], [7.029, 0.372, 6.526], [3.176, 4.947, 10.248], [2.605, 8.134, 6.537], [6.599, 0.377, 8.15], [6.583, 7.89, 6.08], [1.626, 1.941, 18.127], [0.27, 5.654, 19.982], [6.444, 5.608, 23.812], [1.525, 0.36, 22.006], [4.25, 3.777, 19.605], [2.636, 9.107, 22.288], [8.43, 8.036, 17.927], [9.302, 3.859, 21.807], [5.664, 0.347, 18.209], [1.65, 5.701, 18.478], [2.599, 3.836, 18.129], [9.39, 4.063, 19.661], [4.002, 2.11, 23.776], [1.67, 9.116, 18.485], [0.05, 0.357, 23.393], [4.055, 0.361, 21.812], [9.25, 2.11, 23.767], [2.639, 2.11, 22.296], [7.886, 5.608, 22.284], [9.249, 5.613, 23.763], [6.445, 9.103, 23.812], [2.859, 2.069, 20.078], [1.193, 2.108, 23.82], [5.3, 0.354, 23.397], [4.052, 3.857, 21.812], [0.145, 9.137, 19.931], [0.512, 7.413, 18.085], [6.771, 3.856, 22.005], [4.446, 7.202, 19.734], [5.299, 7.355, 23.39], [2.856, 5.607, 20.134], [5.3, 3.856, 23.398], [7.888, 2.107, 22.29], [8.236, 5.679, 20.103], [3.138, 7.245, 18.12], [1.522, 3.858, 22.006], [5.321, 5.433, 19.761], [5.406, 9.074, 20.073], [9.3, 7.357, 21.801], [6.772, 0.356, 22.002], [0.391, 0.23, 18.064], [10.336, 4.758, 17.769], [6.779, 2.047, 18.565], [0.047, 3.858, 23.395], [6.804, 9.183, 18.633], [2.636, 5.61, 22.29], [1.192, 5.61, 23.814], [9.304, 0.362, 21.805], [5.747, 7.498, 18.088], [4.05, 7.355, 21.806], [6.445, 2.104, 23.816], [4.246, 0.349, 19.74], [8.143, 2.205, 20.167], [8.324, 3.366, 17.845], [9.58, 0.466, 19.645], [5.496, 8.49, 11.427], [5.444, 2.102, 20.093], [2.651, 3.77, 11.223], [2.886, 9.06, 20.155], [0.047, 7.357, 23.387], [8.112, 9.058, 20.2], [1.519, 7.358, 21.995], [4.002, 9.106, 23.762], [7.886, 9.107, 22.282], [4.686, 6.883, 16.449], [2.641, 1.683, 16.148], [6.77, 7.357, 21.995], [1.194, 9.105, 23.812], [9.524, 7.39, 19.652], [9.251, 9.108, 23.758], [4.0, 5.61, 23.768], [4.648, 8.812, 16.022], [10.434, 9.049, 14.198], [3.931, 3.509, 16.087], [9.402, 8.901, 16.209], [3.859, 3.847, 13.567], [3.727, 8.072, 10.35], [9.217, 4.252, 12.64], [7.965, 10.245, 15.278], [8.821, 4.572, 15.48], [1.836, 7.897, 11.224], [4.396, 4.154, 9.477], [2.53, 5.898, 13.816], [1.771, 0.247, 15.001], [5.648, 5.286, 12.828], [0.132, 2.317, 19.509], [8.239, 9.608, 12.718], [7.72, 5.849, 13.436], [7.396, 7.931, 11.021], [5.325, 3.287, 17.849], [2.884, 0.299, 18.277], [0.08, 2.575, 16.477]]}, "structure_after_r2SCAN": {"cell_angstrom": [10.5, 10.5, 29.0], "elements": "O O Si O O O O Si Si O O Si O O O Si O O Si Si Si O O Si O O O Si O O Si Si O O O O O Si Si O O O Si Si O O Si O O Si O O O O O O O O O Si O Si Si O O O O Si Si O O Si Hf O O O Hf Hf O O O Hf O Hf O Hf Hf O O Hf Hf O O O O Hf O O O O Hf Hf O Hf Hf O O O O O O O O O Hf Hf Hf Hf O O O O O Hf O O Hf O O O O Hf O O O Hf Hf O O O Hf O O O O Ca Po O Po Ca O O O O Ca Po Ca O O O Po O O O", "tags": "10001011101011000110110111110011001110110101000100010101111001010000100011221212111121222222212221121212211211221112122212211111111212221122122111111111111111111111", "positions_angstrom": [[1.404, 1.375, 9.905], [0.514, 7.755, 7.979], [7.578, 5.099, 6.017], [5.448, 2.96, 7.371], [10.167, 2.868, 11.454], [6.96, 9.418, 5.8], [0.178, 5.861, 12.537], [7.048, 10.506, 13.638], [2.696, 0.518, 9.515], [1.35, 4.02, 5.433], [5.623, 9.827, 13.403], [0.034, 3.964, 6.417], [0.015, 0.288, 11.816], [7.683, 0.915, 17.976], [3.249, 5.728, 5.663], [6.077, 6.374, 8.271], [7.47, 6.648, 5.443], [10.162, 6.343, 9.966], [0.713, 1.717, 11.365], [3.808, 7.034, 6.427], [7.585, 6.283, 14.623], [8.57, 7.462, 15.071], [5.039, 7.69, 5.598], [9.09, 4.178, 16.406], [3.87, 6.03, 11.144], [7.2, 1.437, 10.412], [3.126, 6.044, 15.379], [4.175, 9.288, 13.879], [6.71, 7.757, 7.704], [0.316, 5.029, 7.609], [7.866, 0.476, 9.264], [3.326, 2.913, 12.137], [4.504, 6.445, 7.801], [2.979, 3.756, 7.504], [6.93, 1.525, 13.072], [3.249, 10.227, 10.83], [3.762, 8.005, 12.879], [4.164, 3.02, 8.328], [0.224, 6.962, 11.409], [1.417, 9.665, 16.05], [4.05, 3.232, 5.18], [2.108, 5.892, 9.207], [5.555, 2.891, 5.765], [9.721, 9.597, 12.522], [9.461, 0.794, 8.611], [3.743, 1.508, 8.737], [9.966, 0.881, 7.082], [8.104, 9.443, 9.747], [0.534, 10.145, 6.769], [2.902, 4.169, 5.913], [2.411, 9.718, 8.508], [6.028, 6.348, 15.129], [6.595, 4.036, 5.253], [3.164, 10.621, 13.819], [0.008, 2.388, 6.805], [4.729, 2.198, 11.605], [2.033, 1.926, 12.402], [6.337, 6.376, 9.854], [9.74, 8.231, 11.617], [0.559, 6.25, 8.62], [9.084, 4.483, 5.851], [6.415, 2.229, 11.664], [1.488, 8.949, 7.423], [6.889, 3.74, 11.829], [8.576, 0.774, 6.271], [6.12, 1.372, 5.59], [6.996, 5.216, 7.552], [7.029, 0.372, 6.526], [3.187, 5.002, 10.086], [2.605, 8.134, 6.537], [6.599, 0.377, 8.15], [6.583, 7.89, 6.08], [1.171, 2.443, 17.785], [-0.229, 6.176, 19.616], [5.94, 6.124, 23.465], [1.021, 0.876, 21.659], [3.763, 4.311, 19.278], [2.132, 9.622, 21.941], [7.992, 8.523, 17.577], [8.798, 4.374, 21.461], [5.202, 0.884, 17.812], [1.163, 6.184, 18.146], [2.127, 4.384, 17.722], [8.886, 4.557, 19.32], [3.498, 2.626, 23.43], [1.256, 9.623, 18.16], [-0.454, 0.872, 23.046], [3.551, 0.876, 21.465], [8.747, 2.625, 23.421], [2.135, 2.625, 21.95], [7.382, 6.123, 21.938], [8.745, 6.128, 23.417], [5.942, 9.618, 23.466], [2.37, 2.616, 19.709], [0.689, 2.624, 23.473], [4.797, 0.87, 23.05], [3.549, 4.372, 21.466], [-0.316, 9.602, 19.559], [0.045, 7.921, 17.633], [6.268, 4.371, 21.658], [3.991, 7.714, 19.433], [4.795, 7.87, 23.044], [2.359, 6.101, 19.796], [4.796, 4.371, 23.051], [7.384, 2.622, 21.943], [7.747, 6.187, 19.73], [2.757, 7.609, 17.742], [1.018, 4.373, 21.66], [4.838, 5.939, 19.483], [4.952, 9.628, 19.689], [8.796, 7.872, 21.454], [6.268, 0.872, 21.656], [-0.048, 0.699, 17.708], [9.869, 5.248, 17.379], [6.316, 2.571, 18.225], [-0.457, 4.373, 23.049], [6.39, 9.728, 18.267], [2.132, 6.125, 21.944], [0.688, 6.126, 23.467], [8.8, 0.877, 21.459], [5.407, 7.946, 17.874], [3.546, 7.871, 21.46], [5.941, 2.62, 23.47], [3.82, 0.873, 19.401], [7.654, 2.764, 19.82], [7.86, 3.856, 17.475], [9.134, 0.956, 19.307], [5.616, 8.862, 10.938], [4.959, 2.621, 19.737], [2.548, 3.83, 10.976], [2.443, 9.507, 19.807], [-0.457, 7.873, 23.041], [7.649, 9.566, 19.853], [1.015, 7.874, 21.649], [3.498, 9.621, 23.416], [7.382, 9.622, 21.936], [4.476, 7.19, 16.29], [2.155, 2.178, 15.888], [6.266, 7.872, 21.648], [0.69, 9.62, 23.466], [9.023, 7.874, 19.339], [8.747, 9.624, 23.411], [3.497, 6.126, 23.421], [4.386, 8.922, 15.462], [10.298, 9.372, 13.982], [3.538, 3.878, 15.727], [9.185, 9.099, 16.004], [3.702, 3.937, 13.331], [3.584, 8.198, 10.596], [9.012, 4.276, 12.634], [7.623, 10.316, 15.131], [8.386, 4.866, 15.037], [1.687, 7.659, 11.447], [4.445, 4.191, 9.414], [2.357, 6.217, 13.29], [1.401, 0.649, 14.757], [5.498, 5.324, 12.559], [-0.361, 2.818, 19.143], [8.073, 9.741, 12.559], [7.503, 6.258, 12.984], [7.396, 7.953, 10.881], [4.889, 3.873, 17.516], [2.438, 0.806, 17.982], [-0.365, 3.012, 16.134]]}, "run_times": ["melt and quench of 2 cells with the learned potential PET-MAD, 64 runs (164 atoms): 1,978 to 8,835 s each on 4 vCPUs (AMD EPYC, Intel Xeon).", "r²SCAN relaxation, 127 runs (164 atoms): 495 to 2,556 s each on 16 vCPUs (AMD EPYC, Intel Xeon).", "HSE06 single point, 4 runs (164 atoms): 1,406 to 2,789 s each on 16 vCPUs (Intel Xeon)."]}